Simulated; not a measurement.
{"formula": "Mg3RhCu2", "space_group": "P4/mmm", "property": "plasma frequency and Fermi velocity", "method": {"name": "r²SCAN", "program": "The DFT code and BoltzTraP2 26.3.1", "known_error": "In our tests on 28 metals, its plasma frequencies missed the measured ones by 13% in the median and were mostly too high, most of all in the magnets Fe and FeSn, at 1.7 and 2.6 times the measured."}, "notes": ["BoltzTraP2 interpolated the bands from 528 irreducible k-points. The sums over the Fermi surface are at 300 K, without spin–orbit coupling. The plasma frequency is Drude's, unscreened. All electrons are taken to have one mean free path λ, which isn't calculated. Correlations that make electrons heavier are left out."], "structure": {"cell": {"a": 3.123, "c": 9.272}, "sites": [["Mg", "1a", 0, 0, 0], ["Mg", "2g", 0, 0, 0.3401], ["Rh", "1d", 0.5, 0.5, 0.5], ["Cu", "2h", 0.5, 0.5, 0.1707]], "relaxed_in": "r²SCAN", "starting_structure": "a calculated one from the Alexandria database"}, "values": {"plasma_frequency_eV": 6.46, "rms_fermi_velocity_1e5_m_per_s": 8.82, "resistivity_times_mean_free_path_1e-16_ohm_m2": 10.8, "lowest_plasma_frequency_eV": 6.21, "highest_plasma_frequency_eV": 6.93, "resistivity_times_mean_free_path_along_best_axis_1e-16_ohm_m2": 9.88, "resistivity_times_mean_free_path_along_worst_axis_1e-16_ohm_m2": 11.3}, "ground_state": {"method": "r²SCAN", "program": "dft", "energy_above_hull_meV_per_atom": 58, "magnetic_order": "none"}, "notes_on_the_results": {"notes": ["The plasma frequency is 6.21 eV in the ab plane and 6.93 along c, with a root mean square of 6.46. On their own k-mesh, these sums have 0.31 states per eV and atom at the Fermi level.", "The resistivity times λ is 11.3 × 10⁻¹⁶ Ω m² in the ab plane and 9.88 along c, with a harmonic mean of 10.8."]}, "run_times": {"this_property": ["r²SCAN single point with band energies, 4 runs (6 atoms, 486 k-points): from 11 s (bands at 98 k-points) to 27 s (bands at 320 k-points) on 4 vCPUs (AMD EPYC), summing to 73 s.", "r²SCAN single point with band energies (6 atoms, 486 k-points, bands at 528 k-points): 7 s on 16 vCPUs (AMD EPYC).", "BoltzTraP2, band interpolation and Boltzmann transport, 3 runs (6 atoms, 7 bands): from 16 s (98 irreducible k-points) to 18 s (216 irreducible k-points) on 4 vCPUs (AMD EPYC), summing to 51 s.", "Together these used 10 vCPU-minutes."]}}